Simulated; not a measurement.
{"formula": "C33H20", "space_group": "I-4", "property": "refractive index and optical absorption", "method": {"name": "r²SCAN+rVV10 by independent particles, moved to HSE06's gap, without excitons, local fields, phonons or spin–orbit coupling", "program": "dft", "known_error": "In our tests on three crystals of molecules or rare-gas atoms the refractive index was 6 to 9% too high, partly because their relaxed cells are denser than the measured ones."}, "notes": ["The onsets rest on HSE06's gap, which is too narrow in such crystals, and leave out excitons, which lower a real edge and so take back much of that error, or reverse it. In our two tests, that gap lay 0.3 and 0.4 eV above the measured edge of absorption.", "Coordinates of k are in the reciprocal axes of the conventional cell.", "The remaining notes are on the crystal's structure and ground state.", "In a crystal of molecules, the gap in r²SCAN+rVV10 was typically 35 to 45% narrower than by G₀W₀ in our tests."], "structure": {"cell": {"a": 12.632, "c": 6.984}, "sites": [["C", "2a", 0, 0, 0], ["C", "8g", 0.0146, 0.2081, 0.3969], ["C", "8g", 0.0315, 0.9067, 0.1306], ["C", "8g", 0.0361, 0.122, 0.2808], ["C", "8g", 0.0775, 0.7318, 0.3681], ["C", "8g", 0.0625, 0.3799, 0.9283], ["C", "8g", 0.0996, 0.6411, 0.481], ["C", "8g", 0.1241, 0.8485, 0.1064], ["C", "8g", 0.1473, 0.7628, 0.2233], ["H", "8g", -0.007, 0.364, 0.8465], ["H", "8g", 0.0688, 0.2292, 0.5112], ["H", "8g", 0.0762, 0.8927, 0.6932], ["H", "8g", 0.1298, 0.1808, 1.0024], ["H", "8g", 0.2202, 0.719, 0.2019]], "relaxed_in": "r²SCAN+rVV10", "starting_structure": "a measured one from the Crystallography Open Database"}, "values": {"refractive_index_at_long_wavelengths": 1.85, "electronic_permittivity": 3.43, "refractive_index_at_589_nm": 1.92, "refractive_index_at_589_nm_by_polarisation": {"across c": 1.94, "along c": 1.89}, "birefringence_at_long_wavelengths": 0.044, "birefringence_at_589_nm": 0.05, "abbe_number": 16, "onset_of_direct_absorption_at_1_per_μm_eV": 4.24, "onset_above_band_gap_eV": 0.02, "onset_of_direct_absorption_at_10_per_μm_eV": 4.27, "direct_absorption_at_589_nm_per_μm": 0, "efficiency_of_an_ideal_solar_cell_0.5_μm_thick_by_direct_absorption_percent": 0.0}, "ground_state": {"method": "r²SCAN+rVV10", "program": "dft", "energy_above_hull_meV_per_atom": 337, "magnetic_order": "none"}, "notes_on_the_results": {"notes": ["Every transition is moved up by 0.73 eV, which makes the least direct gap 4.24 eV, as in HSE06. That is also its band gap, to within 0.02 eV.", "The transition across r²SCAN+rVV10's least direct gap, at a point near k = (0.05, 0, 0.56), is allowed: its Kane energy 2|p|²/m is 1.07 eV, as a mean over polarisations (1.6 across c and 0.00 along c). That is summed over the 2 transitions within about 0.03 eV of the lowest.", "The polarisations' onsets lie close together: their spread, from where one reaches 1 per μm to where all do, is 0.07 eV.", "Up to 11 eV, the mean ε₂, smoothed by 0.1 eV, has 5 peaks, of which the lowest in energy and the most prominent are 7.7 at 4.7 eV, 4.0 at 5.6 eV, 2.1 at 7.3 eV and 2.8 at 8.1 eV.", "The remaining notes are on the crystal's structure and ground state.", "Its volume ends 8% smaller than in the measured structure from which it began. The calculation leaves out thermal and zero-point expansion."]}, "run_times": {"this_property": ["HSE06 single point with band energies (53 atoms, 3×3×3 k-mesh, bands at 6 k-points): 36 s on 16 vCPUs (AMD EPYC).", "r²SCAN+rVV10 single point with independent-particle optics (53 atoms, 32 k-points, 16-point k-mesh for the optics, 208 bands, k·p interpolation between the k-points): 30 s on 16 vCPUs (AMD EPYC).", "r²SCAN+rVV10 single point with independent-particle optics (53 atoms, 32 k-points, 1 k-point for the optics, 82 empty bands): 34 s on 16 vCPUs (Intel Xeon).", "Together these used 27 vCPU-minutes."]}}